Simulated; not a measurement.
{"formula": "PdAlSi", "space_group": "F-43m", "property": "orbital make-up of the electronic states", "method": {"name": "r²SCAN, with Löwdin's projections of the states", "program": "our DFT code", "known_error": "In our tests on 61 crystals, our DFT code and VASP agreed within 0.05 eV on a centre and 1 point on a share nine times in ten, but another choice of orbitals often changes a share by 10 to 60% of itself, and typically moves a centre by 0.1 eV, or by 0.3 for an early metal's d and 0.7 for a metal's p."}, "notes": ["Our DFT code projects the states on free atoms' orbitals, made orthogonal by Löwdin's method, and our own script averages over energy, so counts and shares are approximate.", "A shell's centre is the mean energy of the middle 80% of its filled states, over all its element's atoms, and its marks are the means around their 10% and 90% points. Its count includes its share of the bonds, so a formally empty shell has one too.", "Energies are from the Fermi level, and states are counted down to −12 eV, or −17 for Al 3p and Si 3p. A shell may have gaps between its marks, so its centre is a mean and needn't be a level. Weight in a distant band can pull a mark far out, and the centre too.", "Densities of states are of both spins, and are converged to about 5%, except beside narrow peaks and in dips. Those at the Fermi level are averaged over about 0.1 eV, so beside a steep edge they take in its tail.", "The rest of the states lies in shells that aren't named, such as most elements' outer s, or in no orbital, as between the atoms. Most metals' empty p shells aren't projected on, so their neighbours' counts and shares take in part of that weight."], "values": {"filled_shells": {"Pd 4d": {"electrons_per_atom": 9.3, "centre_eV": -4.67, "lower_mark_eV": -6.3, "upper_mark_eV": -2.8}, "Al 3p": {"electrons_per_atom": 2.0, "centre_eV": -4.21, "lower_mark_eV": -9.4, "upper_mark_eV": -0.7}, "Si 3p": {"electrons_per_atom": 2.8, "centre_eV": -3.63, "lower_mark_eV": -6.9, "upper_mark_eV": -0.6}}, "states_at_the_fermi_level_per_eV_per_atom": 0.32, "mean_states_per_eV_per_atom_in_ranges_from_the_fermi_level": {"−1.5 to 0 eV": 0.39, "−0.3 to 0 eV": 0.34, "0 to 0.3 eV": 0.28, "0 to 1.5 eV": 0.18}, "shares_at_the_fermi_level_percent": {"Si 3p": 47, "Al 3p": 24, "Pd 4d": 13, "the rest": 15}, "states_at_the_fermi_level_per_eV_per_atom_of_its_element": {"Pd 4d": 0.13, "Al 3p": 0.23, "Si 3p": 0.45}}, "structure": {"cell": {"a": 5.787}, "sites": [["Pd", "4a", 0, 0, 0], ["Al", "4c", 0.25, 0.25, 0.25], ["Si", "4d", 0.75, 0.75, 0.75]], "relaxed_in": "r²SCAN", "starting_structure": "a calculated one from the Alexandria database"}, "ground_state": {"method": "r²SCAN", "program": "our DFT code", "energy_above_hull_meV_per_atom": 120, "magnetic_order": "none"}, "notes_on_the_results": {"notes": ["Within 1.5 eV of the Fermi level the density of states, per eV and atom and averaged over about 0.1 eV, is highest (0.45) at the lower end of that range. Within 1.5 eV of the Fermi level it is lowest (0.099) at +1.35 eV."]}, "run_times": {"this_property": ["Our DFT code, r²SCAN single point with density of states (3 atoms, 11×11×11 k-mesh, 20×20×20 k-mesh for the density of states): 23 s on 4 vCPUs (Intel Xeon)."]}}